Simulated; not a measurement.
{"material": "amorphous Mg₀.₈Ba₀.₂O₁ on Ge", "family": "amorphous insulators on silicon, germanium and other cubic channels", "design": {"channel": "Ge", "host": "Mg", "guest": "Ba", "share": 0.2, "nitrogen": 0}, "what": "one cell of amorphous Mg₀.₈Ba₀.₂O₁", "formula": "Ba12Mg48O60", "method": "Quenched from the melt with the learned potential PET-MAD, which also gave the vibrations, and relaxed with its cell in r²SCAN (our DFT code). The gap with vibrations is from one snapshot, so its difference from the gap at rest is noisy. A gap is at Γ. It passes over one filled level for every 20 anions, and up to as many empty ones that are spread over fewer than ten atoms. The optical permittivity is from r²SCAN in VASP.", "check_against_measurements": {"summary": "This method failed its check, against internal photoemission from one group on 12 channels and photoemission from seven groups on silicon. Between channels, a change in the insulator's conduction edge over the channel's valence edge was 0.68 eV off (root mean square), where 0.5 was allowed and predicting no change gives 0.70. A change of insulator was 0.69 eV off for electrons, against 0.64, and 0.87 for holes, against 0.92. Without silica, both were about twice as far off as predicting no change. Against internal photoemission, the conduction edges of insulators other than silica lay 0.5 eV too low on silicon, on average, and 0.5 eV too high on germanium. Barriers for holes were 0.7 eV too high on average, and Al₂O₃'s and HfO₂'s on silicon 0.9 to 2.3 eV too high. Nine of the alloy channels weren't compared, SiGe among them. The channel's gap, which the barrier for electrons subtracts, is unchecked, as are the density, the permittivity and the bonds.", "properties": {}}, "caveats": ["By our own rule, a cell is partly crystallised if its cations' strongest Bragg peak is over half a perfect crystal's. Glassy ones have 0.15 to 0.4 of it, and some lie between.", "The hybrid's gaps of these glasses can miss those of real films by about 2 eV either way. Silica's is 9.9 eV against a measured 8.9 (Afanas'ev and Stesmans, 2000)."], "quench_ps": 13.8, "partly_crystallised": false, "density_g_cm3": 3.761, "optical_permittivity_zz": 3.111, "gap_ev": {"r2scan": 3.468, "hse06": 4.389, "dielectric_dependent_pbe0": 5.764, "dielectric_dependent_pbe0_with_vibrations": 5.464}, "cations": {"Ba": {"anions_around": 6.083, "median_bond_angstrom": 2.774}, "Mg": {"anions_around": 4.312, "median_bond_angstrom": 2.001}}, "largest_force_left_ev_angstrom": 0.043, "structure_from_learned_potential": {"lattice_angstrom": [[12.007, 0.0, 0.0], [0.0, 12.007, 0.0], [0.0, 0.0, 12.007]], "sites_fractional": [["O", 0.7757, 0.0393, 0.0449], ["Ba", 0.3445, 0.3759, 0.9833], ["O", 0.5477, 0.3474, 0.5015], ["O", 0.1758, 0.9018, 0.7783], ["Mg", 0.8265, 0.3397, 0.2788], ["O", 0.3957, 0.5146, 0.3195], ["Ba", 0.9365, 0.2099, 0.013], ["Mg", 0.9277, 0.8579, 0.5982], ["O", 0.1169, 0.8631, 0.1907], ["Ba", 0.1741, 0.7726, 0.4631], ["Mg", 0.6713, 0.4571, 0.5222], ["O", 0.1898, 0.3069, 0.6771], ["O", 0.8083, 0.3682, 0.9041], ["Mg", 0.747, 0.0503, 0.2099], ["O", 0.8622, 0.8054, 0.1545], ["O", 0.3053, 0.1042, 0.5739], ["O", 0.9891, 0.3441, 0.2013], ["O", 0.0474, 0.747, 0.6292], ["Mg", 0.4254, 0.066, 0.117], ["Mg", 0.3829, 0.6399, 0.8931], ["O", 0.4973, 0.054, 0.9588], ["O", 0.0098, 0.599, 0.2821], ["O", 0.1263, 0.1489, 0.1676], ["O", 0.7407, 0.6861, 0.3734], ["O", 0.1817, 0.2601, 0.354], ["Mg", 0.2823, 0.7828, 0.7766], ["Mg", 0.7955, 0.4711, 0.0372], ["Mg", 0.9176, 0.6815, 0.9552], ["Ba", 0.6322, 0.2393, 0.0436], ["Ba", 0.0946, 0.1647, 0.5615], ["Mg", 0.6222, 0.9684, 0.0257], ["Mg", 0.6453, 0.2487, 0.5969], ["O", 0.5781, 0.0597, 0.1725], ["Ba", 0.5539, 0.1852, 0.3493], ["Mg", 0.6815, 0.3503, 0.7999], ["Mg", 0.1247, 0.2754, 0.823], ["O", 0.8083, 0.7932, 0.9375], ["Mg", 0.4493, 0.8787, 0.5896], ["O", 0.3592, 0.4957, 0.5941], ["Mg", 0.8083, 0.8177, 0.3118], ["O", 0.0304, 0.9906, 0.0041], ["O", 0.1508, 0.2717, 0.9847], ["O", 0.2448, 0.0981, 0.8572], ["Mg", 0.4672, 0.6065, 0.6609], ["O", 0.5876, 0.8236, 0.0946], ["Mg", 0.0705, 0.0181, 0.8398], ["O", 0.6196, 0.1978, 0.7514], ["Mg", 0.5754, 0.5483, 0.9469], ["O", 0.9333, 0.2575, 0.4356], ["Mg", 0.2744, 0.897, 0.2119], ["Mg", 0.0259, 0.502, 0.1576], ["Mg", 0.2916, 0.0132, 0.4417], ["O", 0.8814, 0.9989, 0.5258], ["Mg", 0.7127, 0.9662, 0.4987], ["O", 0.3485, 0.2133, 0.119], ["Mg", 0.5153, 0.8097, 0.7987], ["Mg", 0.8787, 0.3859, 0.5195], ["O", 0.2853, 0.971, 0.0598], ["Mg", 0.2167, 0.1266, 0.02], ["O", 0.4027, 0.7524, 0.6763], ["O", 0.429, 0.5869, 0.04], ["O", 0.6902, 0.1258, 0.5115], ["Mg", 0.4436, 0.7617, 0.0646], ["Mg", 0.455, 0.4875, 0.4672], ["O", 0.9481, 0.5344, 0.0191], ["O", 0.7516, 0.3687, 0.6373], ["O", 0.359, 0.8718, 0.459], ["Mg", 0.7252, 0.7479, 0.0675], ["Mg", 0.8805, 0.9145, 0.0177], ["O", 0.6469, 0.9176, 0.81], ["Mg", 0.0283, 0.2126, 0.3014], ["Mg", 0.2793, 0.0256, 0.7134], ["Mg", 0.7804, 0.8275, 0.7844], ["O", 0.3498, 0.0323, 0.2838], ["O", 0.1981, 0.4761, 0.1498], ["O", 0.9413, 0.0665, 0.2832], ["O", 0.7819, 0.4502, 0.3982], ["Mg", 0.8863, 0.595, 0.3952], ["O", 0.3507, 0.7535, 0.1973], ["O", 0.7337, 0.3889, 0.1555], ["Ba", 0.626, 0.5427, 0.2521], ["Mg", 0.9222, 0.6397, 0.6475], ["O", 0.9551, 0.8041, 0.3864], ["Mg", 0.9835, 0.9611, 0.3989], ["Mg", 0.5536, 0.0525, 0.8017], ["O", 0.9502, 0.6182, 0.805], ["O", 0.0049, 0.1631, 0.7992], ["Mg", 0.3355, 0.5866, 0.1841], ["Mg", 0.0463, 0.0102, 0.1727], ["O", 0.7475, 0.197, 0.2807], ["O", 0.598, 0.8604, 0.5291], ["O", 0.9568, 0.5274, 0.5357], ["O", 0.801, 0.7517, 0.6331], ["O", 0.4268, 0.9657, 0.7424], ["O", 0.3876, 0.8045, 0.9135], ["O", 0.5579, 0.392, 0.9051], ["O", 0.0883, 0.4361, 0.8458], ["Mg", 0.9331, 0.4631, 0.8591], ["Ba", 0.5229, 0.8608, 0.3175], ["Ba", 0.8239, 0.0958, 0.7231], ["Mg", 0.0025, 0.7547, 0.2328], ["O", 0.5769, 0.5861, 0.5362], ["Mg", 0.6774, 0.7178, 0.5257], ["O", 0.0688, 0.7453, 0.9517], ["O", 0.5271, 0.6334, 0.8168], ["O", 0.2402, 0.6301, 0.8286], ["O", 0.6939, 0.5938, 0.0452], ["O", 0.7285, 0.9533, 0.3385], ["Ba", 0.185, 0.4575, 0.3746], ["Ba", 0.1594, 0.5144, 0.6652], ["O", 0.9313, 0.9137, 0.7643], ["Mg", 0.2641, 0.1652, 0.2539], ["Ba", 0.3865, 0.2822, 0.6565], ["Mg", 0.3603, 0.9732, 0.9093], ["Mg", 0.1074, 0.5863, 0.9113], ["Mg", 0.1437, 0.3159, 0.1378], ["Mg", 0.0457, 0.7914, 0.7872], ["Mg", 0.8272, 0.1306, 0.4099], ["Mg", 0.1456, 0.8663, 0.0247], ["O", 0.1348, 0.9796, 0.4409]]}, "structure_after_r2scan": {"lattice_angstrom": [[11.68, -0.462, -0.004], [-0.462, 12.549, -0.023], [-0.004, -0.023, 11.386]], "sites_fractional": [["O", 0.7688, 0.0208, 0.045], ["Ba", 0.4535, 0.3958, 0.0629], ["O", 0.5388, 0.3411, 0.4984], ["O", 0.1724, 0.8793, 0.8587], ["Mg", 0.791, 0.3357, 0.2713], ["O", 0.4029, 0.4931, 0.2785], ["Ba", 0.9455, 0.1929, 0.0463], ["Mg", 0.9536, 0.8657, 0.6169], ["O", 0.1244, 0.8493, 0.2164], ["Ba", 0.1547, 0.757, 0.4545], ["Mg", 0.6628, 0.4542, 0.5242], ["O", 0.1766, 0.3272, 0.6692], ["O", 0.8074, 0.3216, 0.916], ["Mg", 0.7205, 0.0301, 0.2155], ["O", 0.8596, 0.8078, 0.1697], ["O", 0.3399, 0.1342, 0.5432], ["O", 0.956, 0.3474, 0.2196], ["O", 0.0593, 0.7496, 0.679], ["Mg", 0.4211, 0.0411, 0.1086], ["Mg", 0.3794, 0.6496, 0.8698], ["O", 0.4959, 0.0393, 0.9462], ["O", 0.0064, 0.6094, 0.2836], ["O", 0.1593, 0.2273, 0.0812], ["O", 0.7537, 0.6896, 0.3864], ["O", 0.1781, 0.2719, 0.3489], ["Mg", 0.2261, 0.7677, 0.7533], ["Mg", 0.7451, 0.4487, 0.021], ["Mg", 0.8789, 0.6413, 0.9602], ["Ba", 0.6367, 0.1984, 0.0388], ["Ba", 0.0991, 0.1829, 0.5589], ["Mg", 0.623, 0.9451, 0.9788], ["Mg", 0.6379, 0.2422, 0.5934], ["O", 0.5522, 0.025, 0.2062], ["Ba", 0.5106, 0.1636, 0.3642], ["Mg", 0.6894, 0.3433, 0.7988], ["Mg", 0.1397, 0.2855, 0.8249], ["O", 0.8342, 0.7899, 0.9326], ["Mg", 0.417, 0.8683, 0.558], ["O", 0.334, 0.4985, 0.5534], ["Mg", 0.8349, 0.823, 0.3382], ["O", 0.0452, 0.9839, 0.0339], ["O", 0.2965, 0.3255, 0.9097], ["O", 0.2591, 0.087, 0.8352], ["Mg", 0.4372, 0.6205, 0.613], ["O", 0.5911, 0.8205, 0.0782], ["Mg", 0.0888, 0.0202, 0.8607], ["O", 0.6047, 0.2021, 0.7582], ["Mg", 0.586, 0.5845, 0.91], ["O", 0.9204, 0.2574, 0.4635], ["Mg", 0.2887, 0.8797, 0.2379], ["Mg", 0.0031, 0.4907, 0.1715], ["Mg", 0.2717, 0.0267, 0.431], ["O", 0.8784, 0.013, 0.5505], ["Mg", 0.705, 0.9589, 0.5234], ["O", 0.3946, 0.1947, 0.1169], ["Mg", 0.5172, 0.8188, 0.7544], ["Mg", 0.8757, 0.3932, 0.5227], ["O", 0.3189, 0.9164, 0.0675], ["Mg", 0.2875, 0.1823, 0.9737], ["O", 0.3338, 0.7399, 0.6217], ["O", 0.4393, 0.602, 0.0186], ["O", 0.67, 0.1115, 0.5189], ["Mg", 0.4273, 0.7843, 0.0512], ["Mg", 0.4496, 0.4644, 0.4423], ["O", 0.9115, 0.5086, 0.0375], ["O", 0.7459, 0.3683, 0.6365], ["O", 0.3551, 0.8988, 0.4052], ["Mg", 0.7305, 0.7551, 0.0667], ["Mg", 0.8898, 0.9145, 0.0374], ["O", 0.6512, 0.9304, 0.8017], ["Mg", 0.0135, 0.2393, 0.3172], ["Mg", 0.2849, 0.0383, 0.6705], ["Mg", 0.7856, 0.8458, 0.7869], ["O", 0.2548, 0.0477, 0.2622], ["O", 0.1798, 0.5112, 0.1169], ["O", 0.9958, 0.0803, 0.3069], ["O", 0.7765, 0.4517, 0.3943], ["Mg", 0.8822, 0.5907, 0.3983], ["O", 0.3584, 0.7409, 0.2061], ["O", 0.672, 0.3802, 0.1579], ["Ba", 0.633, 0.5613, 0.252], ["Mg", 0.9205, 0.644, 0.6647], ["O", 0.9662, 0.8305, 0.4424], ["Mg", 0.0017, 0.9814, 0.4375], ["Mg", 0.5403, 0.0525, 0.7778], ["O", 0.9304, 0.5761, 0.8138], ["O", 0.0271, 0.1631, 0.8286], ["Mg", 0.334, 0.5935, 0.1614], ["Mg", 0.096, 0.0034, 0.2006], ["O", 0.7541, 0.1791, 0.2667], ["O", 0.5822, 0.836, 0.558], ["O", 0.9567, 0.5387, 0.542], ["O", 0.8077, 0.7549, 0.6492], ["O", 0.4166, 0.9551, 0.7052], ["O", 0.4032, 0.803, 0.8819], ["O", 0.6054, 0.431, 0.9019], ["O", 0.0857, 0.4146, 0.8993], ["Mg", 0.9285, 0.435, 0.8858], ["Ba", 0.5441, 0.8342, 0.3077], ["Ba", 0.8366, 0.1087, 0.7436], ["Mg", 0.0062, 0.7357, 0.1811], ["O", 0.5691, 0.5771, 0.5108], ["Mg", 0.6788, 0.7098, 0.5408], ["O", 0.0443, 0.7204, 0.0069], ["O", 0.5184, 0.6488, 0.7676], ["O", 0.2202, 0.6317, 0.8442], ["O", 0.7114, 0.6062, 0.0262], ["O", 0.7423, 0.9457, 0.3554], ["Ba", 0.1865, 0.4611, 0.3704], ["Ba", 0.1433, 0.5184, 0.6807], ["O", 0.9424, 0.9298, 0.7818], ["Mg", 0.2495, 0.1978, 0.2198], ["Ba", 0.3859, 0.3134, 0.6852], ["Mg", 0.3417, 0.9462, 0.8888], ["Mg", 0.1108, 0.5804, 0.9624], ["Mg", 0.1824, 0.3766, 0.0279], ["Mg", 0.0164, 0.7988, 0.8446], ["Mg", 0.8177, 0.1245, 0.4204], ["Mg", 0.1559, 0.857, 0.0333], ["O", 0.1472, 0.9792, 0.5414]]}, "run_times": ["r²SCAN and HSE06 on the channel's crystal in our DFT code (8 atoms): 44 s on 16 vCPUs (Intel Xeon).", "melt, quench and vibrations of the glass with PET-MAD, 6 runs (120 atoms): 1,067 to 2,972 s each on 4 vCPUs (AMD EPYC, Intel Xeon).", "r²SCAN relaxation of the glass in our DFT code, 6 runs (120 atoms): 136 to 436 s each on 16 vCPUs (AMD EPYC, Intel Xeon).", "levels of the glass in our DFT code, once with HSE06 and twice with dielectric-dependent PBE0, 6 runs (120 atoms): 425 to 1,077 s each on 16 vCPUs (AMD EPYC, Intel Xeon).", "melt and quench of the insulator on the channel with PET-MAD, 10 runs (254 atoms): 1,263 to 3,020 s each on 16 vCPUs (AMD EPYC).", "r²SCAN relaxation of the stack in our DFT code, 10 runs (254 atoms): 284 to 1,009 s each on 16 vCPUs (AMD EPYC, Intel Xeon)."]}